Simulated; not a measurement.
{"formula": "KI", "space_group": "Fm-3m", "property": "refractive index and optical absorption", "method": {"name": "r²SCAN with spin–orbit coupling, by independent particles, with the shift that would give HSE06's gap without the coupling, and without excitons, local fields or phonons", "program": "dft", "known_error": "In our tests it missed 15 measured gaps of compounds of Tl, Pb or Bi by 0.4 eV on average, mostly too low, and eight refractive indices were 4% too high."}, "notes": ["Each transition is smeared by 0.1 eV, which limits how well an onset is placed.", "The onsets rest on HSE06's gap, which is too narrow in such halides, and leave out excitons, which lower a real edge and so take back part of that error. In our tests on five, that gap lay from 1.5 eV under the measured edge of absorption to 0.3 above it.", "The remaining notes are on the crystal's structure and ground state.", "The gap of a halide in r²SCAN+rVV10 is typically 25 to 35% too narrow, by our tests.", "With spin–orbit coupling a gap in r²SCAN+rVV10 is usually too narrow, so it needn't be nearer the real one than the gap without."], "caution": "The crystal's structure or ground state is in some doubt; see the notes after the results.", "values": {"refractive_index_at_long_wavelengths": 1.72, "electronic_permittivity": 2.97, "refractive_index_at_589_nm": 1.76, "abbe_number": 26, "onset_of_direct_absorption_at_1_per_μm_eV": 4.74, "onset_above_band_gap_eV": 0.02, "onset_of_direct_absorption_at_10_per_μm_eV": 5.76, "direct_absorption_at_589_nm_per_μm": 0, "efficiency_of_an_ideal_solar_cell_0.5_μm_thick_by_direct_absorption_percent": 0.0}, "measured": ["The measured band gap is 6.2 eV, at 10 K, by optical absorption, taken here to be of the form with space group Fm-3m (quoted by Bhandari, Optics, 2020).", "The measured optical gap is 5.8 eV, at an unstated temperature, from the lowest absorption peak, taken here to be of the form with space group Fm-3m (quoted by Onishi and Fu, arXiv:2406.06783, 2024).", "The measured electronic permittivity is 2.62 (quoted by Onishi and Fu, arXiv:2406.06783, 2024).", "The measured refractive index is 1.631, for light of 1,770 nm, at 311 K (quoted by Durvasula and Murarka, GACIAC HB-84-01, 1984).", "A measured gap includes the effects of vibrations and of spin–orbit coupling, which usually narrow it, and an optical one is lower again by the exciton's binding. Where the gap is indirect, a value that isn't said to be direct or indirect may be the lowest direct gap.", "A measured optical gap includes the effect of vibrations, which usually narrow it, by as much as 1 eV in the widest gaps. The exciton's binding lowers it too, and only some calculations include that. It can lie above a calculated one where the gap is indirect or forbidden, or where it is read from a Tauc plot, which depends on the kind of transition that is assumed.", "An index that is measured with visible or near-infrared light lies above its long-wavelength limit, and the more so the nearer the light is to the gap.", "Measured: electronic permittivity 2.68 (low temperature).", "Measured: electronic permittivity 2.7 (cubic).", "Measured: electronic permittivity 2.62 (square of refractive index).", "Measured: refractive index 1.6666 (B1, at 589 nm).", "Measured: refractive index 1.62 (at 10600 nm).", "Measured: refractive index 1.667 (cubic, at 589 nm)."], "structure": {"cell": {"a": 7.005}, "sites": [["K", "4a", 0, 0, 0], ["I", "4b", 0.5, 0.5, 0.5]], "relaxed_in": "r²SCAN+rVV10", "starting_structure": "a measured one from the Crystallography Open Database"}, "ground_state": {"method": "r²SCAN+rVV10", "program": "dft", "energy_above_hull_meV_per_atom": 0, "magnetic_order": "none"}, "notes_on_the_results": {"notes": ["Every transition is moved up by 0.35 eV, which without the coupling would make the least direct gap 5.03 eV, as in HSE06. The coupling narrows r²SCAN's least direct gap by 0.32 eV, to 4.36 eV, which the shift makes 4.72 eV. It narrows r²SCAN's band gap by 0.32 eV, and the same change turns the 5.03 eV in HSE06 into 4.72 eV.", "Up to 12 eV, the mean ε₂, smoothed, has peaks of 5.2 at 7.0 eV and 5.1 at 8.5 eV.", "Without the coupling, by the same functional and shift, absorption would reach 1 per μm at 5.03 eV, which is at its band gap of 5.03 eV; the index at 589 nm would be 1.76; the Abbe number would be 27.2; a film's efficiency would be 0.0%.", "The remaining notes are on the crystal's structure and ground state.", "Only estimates put some other structures of this formula higher, so one may still be lower. They rest partly on a stored DFT result in the DFT code's r²SCAN, shifted by a fit to the scale of the DFT code's r²SCAN+rVV10, and partly on structures that a learned potential relaxed, and DFT didn't."]}, "run_times": {"this_property": ["r²SCAN single point, 2 runs (2 atoms): 3 s (5×5×5 k-mesh) and 5 s (432 k-points) on 4 vCPUs (AMD EPYC).", "r²SCAN single point with band energies, 2 runs (2 atoms, 5×5×5 k-mesh): 4 s (bands at 2 k-points) and 5 s (bands at 47 k-points) on 4 vCPUs (AMD EPYC).", "HSE06 single point (2 atoms, 4×4×4 k-mesh): 5 s on 16 vCPUs (AMD EPYC).", "r²SCAN+SOC single point with band energies (2 atoms, 5×5×5 k-mesh, with a search for the band edges over many further k-points): 6 s on 4 vCPUs (AMD EPYC).", "r²SCAN+SOC single point with independent-particle optics (2 atoms, 6×6×6 k-mesh, 36×36×36 k-mesh for the optics, 32 empty bands): 2.9 min on 16 vCPUs (AMD EPYC).", "r²SCAN single point with independent-particle optics, 2 runs (2 atoms, 6×6×6 k-mesh, 16 empty bands): 6 s and 66 s (36×36×36 k-mesh for the optics) on 4 vCPUs (AMD EPYC).", "Together these used 54 vCPU-minutes."]}}